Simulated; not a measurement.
{"material": "amorphous SiO₂/largely crystalline HfO₂ with an oxide layer of 75% Sm and 25% Ti", "family": "dipole layers between amorphous silica and largely crystalline hafnia", "design": {"dopant": "Ti", "codopant": "Sm", "share": 75}, "added_cations_1e14_per_cm2": {"Sm": 5.44, "Ti": 1.81}, "method": "Learned potentials made this structure. NEP89 quenched the two films, and PET-MAD relaxed them, and then, with every mass set to 25 u, melted the middle of the stack at 5000 K, held it at 3200 K for 4.5 ps, cooled it to 1400 K in 9 ps and then to 100 K, and relaxed it. r²SCAN in our DFT code at 500 eV (PAW, Γ point, dipole correction) then relaxed it for up to 12 steps, towards 0.12 eV/Å. Atoms tagged 0 stayed where the potentials put them, and those tagged 2 moved as one body. The undoped stacks' and crystalline oxides' values were calculated beforehand in our DFT code, with the same PAW files. A threshold shift is the vacuum step of a blank, which is the same stack with a layer of HfO₂, less this stack's. The learned potential is poor for open 4f shells, so it melted Y in place of Sm, and only the DFT relaxation tells the two apart. There Sm is trivalent, with its 4f electrons held in the core, so their levels are left out of the gap.", "check_against_measurements": "This method missed its check: for six elements, differences between mean shifts were 0.32 V off, where 0.25 was allowed and predicting no change gives 0.44. That supports a large change's direction, and not its size. The other quantities are unchecked. No measured shift was compared for Sm. Measured with Ti alone, in other stacks: about +0.25 V for 1 nm of its oxide (Maeng et al., Applied Physics Letters 96, 082905, 2010).", "limits": "There is no silicon channel, gate metal or fixed charge, and the layer was put at the interface by hand. The potentials have no explicit long-range electrostatics. PET-MAD's energies favour large dipoles more than r²SCAN's do, so it probably exaggerates differences between layers. The slab's free faces can set its gap. The melt's height is fixed by an assumed volume for each oxide, which the added thickness mostly repeats.", "note": "This is one small glass. Its step scatters from glass to glass by 0.6 to 1.2 V, depending on the layer, so only the mean of many is a prediction. A state's shares are as our DFT code divides it among the atoms, and another division would give other shares.", "caution": "Some of these results are doubtful; see the notes after them.", "zero_of_the_shifts": "The blank only adds HfO₂ to HfO₂, which should shift nothing, yet its vacuum step lies 0.26 ± 0.05 V from that of the stack with no layer, for an unknown cause. So the zero of these shifts is unsure by about that much, and those from the blank were mostly more negative than the measured ones.", "threshold_shift_of_all_cells_V": {"mean": -0.375, "standard_error": 0.073, "cells": 128, "mean_from_the_stack_with_no_layer": -0.11}, "r2SCAN": {"vacuum_step_hafnia_less_silica_eV": 0.397, "slab_gap_eV": 2.677, "highest_filled_state_shares": {"O": 0.96, "Si": 0.0, "Hf": 0.04, "Sm": 0.0, "Ti": 0.0}, "lowest_empty_state_shares": {"O": 0.2, "Si": 0.0, "Hf": 0.02, "Sm": 0.02, "Ti": 0.75}, "threshold_shift_V": -1.451, "largest_force_left_eV_per_angstrom": 0.104, "dopants": {"Sm": {"effective_coordination_number": 5.49, "oxygen_bond_angstrom": 2.338, "share_of_its_oxygens_on_Si": 0.36, "share_of_its_oxygens_on_Hf": 0.56}, "Ti": {"effective_coordination_number": 4.98, "oxygen_bond_angstrom": 1.92, "share_of_its_oxygens_on_Si": 0.11, "share_of_its_oxygens_on_Hf": 0.67}}, "Si_O_Si_bridges": 45, "oxygens_on_one_Si": 6, "O_O_bonds": 0}, "structure_from_the_learned_potentials": {"cell_angstrom": [10.5, 10.5, 29.0], "elements": "O Si O O O Si Si Si Si O O Si O O Si O O Si O O O Si O O O O O Si Si Si O O O O O Si O Si O Si O O O Si Si O O O Si Si O O Si O Si O O O O O O Si O O Si O O O O O O Si Hf O O Hf O Hf O Hf O O Hf O Hf O O O O O Hf Hf Hf O O Hf O O O Hf O Hf O Hf O O O O Hf Hf Hf Hf O Hf O O O Hf O O O O O Hf O Hf O O O O Hf O O O O Hf O O O O O Hf O O O O Sm Sm O O O O Sm O Ti Ti O Sm O O O O Sm O Sm", "tags": "000101101000011110101101111000110100010111000001100111101000011001010111222211211122221111112221221122221111221112222112212122111112211121222211111111111111111111111", "positions_angstrom": [[9.705, 2.914, 5.123], [5.353, 4.503, 6.534], [2.316, 9.972, 5.648], [6.1, 3.474, 10.379], [0.91, 6.389, 7.464], [0.22, 4.219, 13.276], [6.244, 0.257, 11.295], [0.956, 6.766, 5.865], [2.46, 7.543, 11.358], [6.154, 0.969, 7.73], [7.594, 1.298, 5.562], [10.492, 2.656, 8.274], [0.578, 3.699, 7.178], [7.659, 8.235, 10.24], [4.768, 2.639, 10.795], [1.982, 7.472, 9.806], [1.878, 10.356, 10.334], [9.18, 1.547, 5.9], [5.607, 10.236, 9.905], [6.654, 5.392, 6.155], [4.226, 5.289, 13.519], [1.481, 10.145, 11.91], [1.204, 1.643, 8.652], [10.486, 0.392, 12.165], [6.315, 0.607, 17.046], [3.715, 3.599, 11.522], [10.315, 4.88, 11.804], [7.882, 5.614, 7.16], [3.874, 9.891, 6.185], [2.011, 6.292, 8.65], [10.282, 5.26, 14.44], [6.571, 6.041, 9.947], [5.508, 2.968, 6.017], [2.363, 5.998, 11.844], [10.183, 0.298, 5.55], [0.75, 9.684, 6.114], [4.953, 0.424, 5.482], [7.922, 6.86, 9.451], [9.308, 1.839, 7.498], [3.063, 4.74, 12.532], [9.851, 10.337, 9.774], [1.851, 3.954, 13.243], [0.666, 5.363, 5.042], [6.073, 1.426, 6.164], [3.725, 6.947, 6.347], [9.153, 5.271, 6.316], [5.13, 4.514, 8.155], [1.39, 5.045, 9.523], [10.379, 4.895, 10.193], [10.303, 4.247, 5.857], [4.221, 5.457, 5.89], [9.928, 3.444, 9.581], [0.839, 0.097, 9.093], [8.865, 9.068, 12.189], [6.321, 4.603, 9.26], [3.804, 10.355, 7.749], [7.812, 0.73, 11.18], [2.442, 7.147, 5.411], [4.506, 8.368, 6.11], [0.769, 9.697, 7.747], [0.193, 8.203, 5.648], [7.445, 8.353, 11.852], [6.28, 9.455, 12.261], [7.91, 7.113, 7.811], [4.909, 0.551, 8.699], [1.364, 8.54, 12.104], [7.689, 4.542, 8.382], [4.249, 1.85, 9.476], [3.37, 6.848, 7.943], [3.895, 8.054, 11.824], [9.34, 6.125, 9.82], [9.213, 10.386, 11.261], [0.993, 6.495, 23.52], [0.985, 2.492, 21.952], [0.993, 5.018, 22.136], [4.491, 1.241, 23.532], [6.386, 1.255, 19.983], [2.219, 10.003, 18.818], [2.743, 5.344, 23.952], [9.83, 0.456, 17.528], [10.312, 9.808, 15.867], [8.31, 7.519, 15.666], [6.24, 3.904, 22.426], [6.243, 0.092, 23.958], [0.989, 1.238, 23.532], [7.989, 10.271, 22.138], [4.722, 9.798, 14.706], [3.43, 0.892, 16.526], [2.836, 8.834, 20.286], [8.762, 6.399, 17.869], [4.704, 9.879, 16.693], [4.616, 8.056, 19.53], [7.991, 6.494, 23.523], [4.488, 7.741, 21.944], [0.991, 10.273, 22.13], [7.908, 2.709, 19.849], [2.74, 2.534, 23.906], [7.986, 2.494, 21.946], [8.039, 3.568, 18.107], [6.927, 10.175, 18.805], [6.244, 7.784, 23.9], [7.99, 1.242, 23.53], [4.492, 10.269, 22.143], [2.741, 3.902, 22.43], [1.795, 2.243, 15.213], [3.075, 4.742, 16.504], [6.023, 6.32, 15.218], [3.593, 6.981, 15.501], [6.241, 9.156, 22.428], [9.74, 9.158, 22.416], [2.516, 2.78, 16.95], [1.183, 2.744, 19.812], [4.938, 3.157, 15.148], [4.492, 6.488, 23.527], [2.735, 7.787, 23.897], [9.733, 2.538, 23.908], [7.987, 7.744, 21.937], [9.792, 8.065, 16.922], [2.879, 3.768, 20.268], [9.742, 5.349, 23.95], [4.49, 5.018, 22.137], [1.078, 3.783, 18.017], [9.741, 7.789, 23.887], [4.683, 4.791, 19.034], [4.488, 2.49, 21.947], [2.74, 9.155, 22.422], [8.468, 9.335, 17.819], [2.518, 1.117, 20.134], [9.809, 3.433, 20.288], [6.251, 8.978, 20.287], [6.864, 6.572, 17.227], [9.742, 0.094, 23.948], [6.241, 5.342, 23.951], [0.833, 6.7, 16.845], [3.405, 6.363, 18.737], [4.444, 1.758, 19.977], [2.736, 0.092, 23.951], [4.21, 2.82, 18.274], [7.99, 5.021, 22.135], [0.993, 7.743, 21.934], [6.238, 2.535, 23.901], [9.739, 3.906, 22.431], [7.951, 4.514, 15.677], [6.014, 3.735, 20.242], [5.879, 8.396, 17.653], [6.998, 7.089, 12.687], [3.738, 1.321, 14.31], [0.089, 1.156, 14.447], [8.664, 0.971, 19.119], [4.497, 10.338, 18.882], [2.279, 0.408, 13.053], [5.914, 6.395, 19.2], [8.196, 6.002, 14.208], [0.441, 9.268, 18.407], [4.621, 4.997, 15.412], [2.64, 6.734, 16.998], [9.905, 2.859, 13.426], [6.955, 2.777, 16.426], [1.129, 1.33, 18.127], [5.292, 1.473, 11.883], [5.638, 4.842, 17.2], [3.137, 8.639, 17.535], [4.885, 7.749, 13.695], [9.228, 1.842, 16.198], [9.755, 4.629, 16.962]]}, "structure_after_r2SCAN": {"cell_angstrom": [10.5, 10.5, 29.0], "elements": "O Si O O O Si Si Si Si O O Si O O Si O O Si O O O Si O O O O O Si Si Si O O O O O Si O Si O Si O O O Si Si O O O Si Si O O Si O Si O O O O O O Si O O Si O O O O O O Si Hf O O Hf O Hf O Hf O O Hf O Hf O O O O O Hf Hf Hf O O Hf O O O Hf O Hf O Hf O O O O Hf Hf Hf Hf O Hf O O O Hf O O O O O Hf O Hf O O O O Hf O O O O Hf O O O O O Hf O O O O Sm Sm O O O O Sm O Ti Ti O Sm O O O O Sm O Sm", "tags": "000101101000011110101101111000110100010111000001100111101000011001010111222211211122221111112221221122221111221112222112212122111112211121222211111111111111111111111", "positions_angstrom": [[9.705, 2.914, 5.123], [5.353, 4.503, 6.534], [2.316, 9.972, 5.648], [6.19, 3.428, 10.326], [0.91, 6.389, 7.464], [0.374, 4.049, 13.246], [6.368, 0.258, 11.241], [0.956, 6.766, 5.865], [2.547, 7.455, 11.388], [6.154, 0.969, 7.73], [7.594, 1.298, 5.562], [10.492, 2.656, 8.274], [0.578, 3.699, 7.178], [7.769, 8.242, 10.226], [4.848, 2.62, 10.759], [2.005, 7.407, 9.85], [1.982, 10.3, 10.268], [9.18, 1.547, 5.9], [5.672, 10.245, 9.875], [6.654, 5.392, 6.155], [4.322, 5.055, 13.547], [1.647, 10.1, 11.863], [1.204, 1.643, 8.652], [10.68, 0.395, 12.123], [6.918, 0.326, 17.044], [3.822, 3.65, 11.381], [10.353, 4.795, 11.831], [7.882, 5.614, 7.16], [3.874, 9.891, 6.185], [2.011, 6.292, 8.65], [10.672, 5.077, 14.474], [6.585, 6.05, 9.942], [5.508, 2.968, 6.017], [2.415, 5.931, 11.954], [10.183, 0.298, 5.55], [0.75, 9.684, 6.114], [4.953, 0.424, 5.482], [7.957, 6.852, 9.456], [9.308, 1.839, 7.498], [3.155, 4.624, 12.531], [9.917, 10.373, 9.772], [1.959, 3.678, 13.062], [0.666, 5.363, 5.042], [6.073, 1.426, 6.164], [3.725, 6.947, 6.347], [9.153, 5.271, 6.316], [5.13, 4.514, 8.155], [1.403, 5.022, 9.51], [10.407, 4.863, 10.212], [10.303, 4.247, 5.857], [4.221, 5.457, 5.89], [9.93, 3.428, 9.582], [0.892, 0.094, 9.09], [8.999, 9.124, 12.176], [6.329, 4.609, 9.257], [3.804, 10.355, 7.749], [7.925, 0.768, 11.17], [2.442, 7.147, 5.411], [4.506, 8.368, 6.11], [0.769, 9.697, 7.747], [0.193, 8.203, 5.648], [7.602, 8.377, 11.84], [6.41, 9.46, 12.203], [7.91, 7.113, 7.811], [4.909, 0.551, 8.699], [1.483, 8.504, 12.106], [7.689, 4.542, 8.382], [4.26, 1.839, 9.467], [3.37, 6.848, 7.943], [4.015, 7.932, 11.749], [9.359, 6.09, 9.849], [9.346, 10.448, 11.28], [1.647, 6.195, 23.578], [1.639, 2.193, 22.01], [1.647, 4.718, 22.194], [5.145, 0.941, 23.591], [7.011, 0.995, 20.045], [2.864, 9.753, 18.876], [3.397, 5.044, 24.011], [10.454, 0.254, 17.593], [10.716, 9.671, 15.867], [8.759, 7.354, 15.714], [6.894, 3.604, 22.484], [6.897, -0.207, 24.017], [1.643, 0.938, 23.59], [8.643, 9.972, 22.196], [5.159, 9.532, 14.741], [3.982, 0.624, 16.571], [3.482, 8.578, 20.328], [9.318, 6.228, 17.911], [5.301, 9.613, 16.734], [5.261, 7.776, 19.58], [8.645, 6.194, 23.581], [5.142, 7.442, 22.003], [1.645, 9.973, 22.189], [8.522, 2.475, 19.927], [3.394, 2.235, 23.965], [8.64, 2.194, 22.005], [8.508, 3.447, 18.239], [7.516, 9.934, 18.854], [6.898, 7.484, 23.958], [8.644, 0.943, 23.589], [5.146, 9.969, 22.202], [3.395, 3.602, 22.489], [2.335, 2.094, 15.265], [3.536, 4.524, 16.612], [6.383, 6.064, 15.118], [4.009, 6.727, 15.572], [6.895, 8.856, 22.486], [10.394, 8.859, 22.475], [3.121, 2.514, 17.025], [1.82, 2.482, 19.885], [5.322, 2.974, 15.16], [5.146, 6.189, 23.586], [3.389, 7.487, 23.956], [10.387, 2.238, 23.967], [8.641, 7.444, 21.996], [10.292, 7.845, 16.972], [3.58, 3.469, 20.304], [10.396, 5.049, 24.008], [5.144, 4.718, 22.195], [1.728, 3.527, 18.14], [10.395, 7.489, 23.946], [5.242, 4.528, 19.124], [5.142, 2.19, 22.006], [3.394, 8.855, 22.481], [9.095, 9.114, 17.945], [3.168, 0.865, 20.182], [10.441, 3.15, 20.336], [6.879, 8.713, 20.324], [7.441, 6.235, 17.221], [10.396, -0.206, 24.006], [6.895, 5.043, 24.009], [1.358, 6.482, 16.918], [3.97, 6.109, 18.84], [5.08, 1.523, 20.037], [3.39, -0.208, 24.01], [4.903, 2.555, 18.262], [8.644, 4.721, 22.193], [1.647, 7.443, 21.992], [6.892, 2.235, 23.96], [10.393, 3.606, 22.49], [8.318, 4.551, 15.9], [6.591, 3.448, 20.297], [6.459, 8.112, 17.673], [7.238, 7.083, 12.657], [4.184, 1.077, 14.297], [0.509, 1.058, 14.496], [9.245, 0.784, 19.116], [5.123, 10.094, 18.892], [2.525, 0.312, 12.981], [6.507, 6.095, 19.239], [8.552, 5.881, 14.161], [1.088, 9.055, 18.344], [4.982, 4.823, 15.431], [3.152, 6.509, 17.141], [9.983, 2.749, 13.475], [7.265, 2.644, 16.596], [1.767, 1.088, 18.191], [5.405, 1.467, 11.841], [6.046, 4.645, 17.204], [3.743, 8.382, 17.585], [5.098, 7.525, 13.67], [9.934, 1.835, 16.4], [10.343, 4.344, 16.997]]}, "notes_on_the_results": {"known_limit": "Where our DFT code holds a lanthanide's 4f shell in the core, it uses pslibrary's PAW files with an added f projector. That projector was set by agreement with VASP, so a repeat in VASP isn't wholly independent. "}, "run_times": ["melt and quench of 2 cells with the learned potential PET-MAD, 64 runs (165 atoms): 2,816 to 5,030 s each on 4 vCPUs (AMD EPYC, Intel Xeon).", "r²SCAN relaxation in our DFT code, 128 runs (165 atoms): 167 to 1,316 s each on 16 vCPUs (AMD EPYC, Intel Xeon).", "HSE06 single point in our DFT code, 4 runs (165 atoms): 504 to 948 s each on 16 vCPUs (AMD EPYC, Intel Xeon)."]}